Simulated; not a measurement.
{"material": "ZrO2 with Er on 12.5% of the cation sites and compensating vacancies on 3.12% of the O sites, stress-free", "series": ["ZrO2 with 4 X on cation sites and 2 anion vacancies, in a cell of 32 formula units, stress-free: the element X changes", "Fluorite oxides with 4 Er on cation sites and 2 anion vacancies, in a cell of 32 formula units, stress-free: the host changes", "ZrO2 with 2n Er on cation sites and n anion vacancies, in a cell of 32 formula units, stress-free: the number n changes"], "method": "Plane-wave PAW DFT in our DFT code, with static nuclei, in a neutral periodic cell of 32 formula units, Zr28Er4O62. Structures were searched with the learned potential PET-MAD, which also proposed the steps, and relaxed on r²SCAN+rVV10's forces at the k-point (¼, ¼, ¼). Values in r²SCAN, PBEsol and LDA are each relaxed again in that functional, on its own lattice, and HSE06's are single points on the r²SCAN+rVV10 structures. Energies, gaps and charges are taken on four k-points that include Γ, after a search for lower electronic states, which also tries spin in the main method, and in the others if the gap is narrow. A gap is between the last filled and the first empty level there, a defect's included. The smooth cutoff is centred at 570 eV, or 510 eV in HSE06. The cell's edges are free and its angles held. The polar phase's long axis is a, its polar and spacer layers alternate along b, and its polar axis is c. Space groups are those of the pure oxides. The starting state was tested for a plateau by relaxing its atoms further, towards 0.001 eV/Å, and then its cell if they moved, and any fall of over 0.5 meV per formula unit was kept. The reversed states and any minimum on a route weren't tested so. The cations are in one fixed quasi-random arrangement. The 4f shell of Er is held in the core. Coordinations are Hoppe's effective ones, with their weighted bond lengths. The dopants' and vacancies' sites aren't searched again in the reversed state, so it can differ in energy. Uniform reversal is a climbing elastic band on which the rows of anions along c are held in step, as is the ions' net shift along a and b. The atoms are otherwise free. A barrier is its top over the starting state. That top wasn't tested for a second unstable direction, so a lower way may lie beside it. The polarisation is half the charge that a reversal moves along c, by Berry phases. Those phases, and the images' and the reversed state's energies, are at (¼, ¼, ¼). The steepest slope is the field along c at which the band's own path would run downhill throughout. Nothing is relaxed in a field, so it only estimates the intrinsic coercive field. Real films switch by nuclei and moving walls, at lower fields.", "known_errors": ["The checks against measurements give mean differences, for r²SCAN+rVV10 unless another method is named. Our marks were set beforehand. A value's is in brackets, and changes between compositions or stresses have to be within 50% of their size, with 80% going the right way.", "The polarisation by the tetragonal route, against spontaneous ones inferred from Y-doped HfO2 films: 12% off on 3 values (mark 20%). This met our marks.", "That polarisation, against √3 times the remanent one of (111) HfO2 films with Ce, Y or Zr: 2.1 times as large on 5 values (mark 20%); the changes are 46% off; 2 of 2 go the right way. This missed our marks. A remanent value counts only the part of a film that is polar and switches.", "The steepest slope of a uniform reversal's energy against its polarisation, on the route where it's least, against the coercive fields along c of (111) HfO2 films with Ce, Y or Zr: 7.7 times as large on 5 values (mark 50%). This missed our marks. Films switch by nuclei and moving walls.", "Barriers have no measured values. Other dopants weren't checked, nor the effects of vacancies or strain.", "VASP's r²SCAN+rVV10 differs by 4% on 22 barriers (of 74 meV per formula unit on average).", "In undoped crystals, on 24 barriers (of 106 meV per formula unit on average), the differences from the RPA are 5% for r²SCAN+rVV10, 7% for r²SCAN, 5% for PBEsol, 9% for LDA and 12% for HSE06.", "The free path is searched twice, the second time harder, and the lower sound one is kept. ", "Our DFT code warns that the Berry phases' mesh is coarse, but 2×2×4 k-points changed 15 polarisations by 0.3% at most.", "Another quasi-random arrangement of the dopants changed 48 uniform barriers by 11% on average, and 37 meV per formula unit at most."], "doubts": ["Some of these results are doubtful; see the notes after them."], "starting_state": {"r²SCAN+rVV10": {"a_b_c_A": [5.281, 5.097, 5.148], "volume_per_cation_site_A3": 34.64, "by_element": {"Er": {"coordination": 6.8, "bond_A": 2.287, "bader_charge_e": 2.22}, "Zr": {"coordination": 6.5, "bond_A": 2.137, "bader_charge_e": 2.68}, "O": {"coordination": 3.3, "bond_A": 2.148, "bader_charge_e": -1.35}}, "mean_anion_shifts_from_fluorite_A": {"tetragonal_along_a": 0.315, "polar_along_c": 0.247, "antipolar_along_c": 0.239}}, "gap_eV": {"r²SCAN+rVV10": 3.84, "HSE06": 4.93}}, "uniform_reversal": {"by the tetragonal structure": {"motion": "The threefold oxygens go back through their fluorite sites, and the same layers end polar.", "no_band_to_a_reversed_state": "In r²SCAN+rVV10 the reversed state relaxed to a structure nearer to the tetragonal phase. It ended 0.19 Å rms from the pure tetragonal phase, with 0 atoms over 0.7 Å from its sites, and 12% of the way to the polar phase.", "barrier_to_the_tetragonal_phase_meV_per_formula_unit": {"r²SCAN+rVV10": 6.0, "HSE06": 7.4}, "r²SCAN+rVV10": {"tetragonal_minimum": "yes", "anions'_mean_travel_against_the_cations_A": 0.227, "effective_charge_of_an_anion_over_that_travel_e": -1.98, "images": {"charge_switched_uC_per_cm2": [0.0, 5.3, 11.7, 17.5, 24.8, 32.9, 40.2], "energy_meV_per_formula_unit": [0.0, 2.7, 5.9, 3.2, -8.0, -23.5, -30.9], "largest_force_left_eV_per_A": 0.03}}, "top": {"r²SCAN+rVV10": {"a_b_c_A": [5.246, 5.113, 5.147], "volume_per_cation_site_A3": 34.52, "by_element": {"Er": {"coordination": 7.0, "bond_A": 2.293, "bader_charge_e": 2.23}, "Zr": {"coordination": 6.4, "bond_A": 2.135, "bader_charge_e": 2.68}, "O": {"coordination": 3.3, "bond_A": 2.149, "bader_charge_e": -1.35}}, "mean_anion_shifts_from_fluorite_A": {"tetragonal_along_a": 0.274, "polar_along_c": 0.173, "antipolar_along_c": 0.15}}, "gap_eV": {"r²SCAN+rVV10": 4.05, "HSE06": 5.14}}}, "with the layers changing roles": {"motion": "The spacer layers turn polar as the polar ones turn into spacers. Halfway is the Pbcn structure, or the tetragonal one where the antipolar shift vanishes.", "no_band_to_a_reversed_state": "In r²SCAN+rVV10 the reversed state relaxed to a structure nearer to the tetragonal phase. It ended 0.19 Å rms from the pure tetragonal phase, with 0 atoms over 0.7 Å from its sites, and 12% of the way to the polar phase."}, "across the cation planes": {"motion": "The threefold oxygens go on through a plane of cations, by the Pbcm structure. That moves charge the opposite way to the other two routes.", "no_band_to_a_reversed_state": "In r²SCAN+rVV10 the reversed state relaxed to a structure nearer to the tetragonal phase. It ended 0.17 Å rms from the pure tetragonal phase, with 0 atoms over 0.7 Å from its sites, and 14% of the way to the monoclinic phase."}}, "notes_on_the_results": {"doubts": ["Of two searches for the stress-free polar phase, before any neutral vacancy was added, the less distorted cell was kept, which lay 14% of the way to another phase or variant. The other, at 28%, was 19 meV per formula unit lower in r²SCAN+rVV10."]}, "run_times": ["tighter r²SCAN+rVV10 relaxations of the phases in our DFT code, 12 runs (94 atoms): 54 to 570 s each on 8 vCPUs (AMD EPYC, Intel Xeon).", "one route's r²SCAN+rVV10 relaxations and elastic bands in our DFT code, with starts and steps from PET-MAD, 3 runs (94 atoms): 276 to 808 s each on 8 vCPUs (AMD EPYC).", "r²SCAN+rVV10 single points in our DFT code, with a search for lower electronic states and Bader charges (94 atoms): 467 s on 16 vCPUs (AMD EPYC).", "the phases, bands and saddle relaxed again in r²SCAN, in our DFT code, with steps from PET-MAD (94 atoms): 165 s on 8 vCPUs (AMD EPYC).", "tighter r²SCAN relaxations of the phases in our DFT code (94 atoms): 578 s on 8 vCPUs (Intel Xeon).", "r²SCAN single points in our DFT code, with a search for lower electronic states (94 atoms): 199 s on 16 vCPUs (AMD EPYC).", "the phases, bands and saddle relaxed again in PBEsol, in our DFT code, with steps from PET-MAD (94 atoms): 108 s on 8 vCPUs (AMD EPYC).", "tighter PBEsol relaxations of the phases in our DFT code (94 atoms): 679 s on 8 vCPUs (Intel Xeon).", "PBEsol single points in our DFT code, with a search for lower electronic states (94 atoms): 82 s on 16 vCPUs (AMD EPYC).", "the phases, bands and saddle relaxed again in LDA, in our DFT code, with steps from PET-MAD (94 atoms): 196 s on 8 vCPUs (AMD EPYC).", "tighter LDA relaxations of the phases in our DFT code (94 atoms): 103 s on 8 vCPUs (AMD EPYC).", "LDA single points in our DFT code, with a search for lower electronic states (94 atoms): 60 s on 16 vCPUs (AMD EPYC).", "HSE06 single points in our DFT code, with a search for lower electronic states (94 atoms): 34 s on one H200.", "r²SCAN+rVV10 single points in our DFT code, with a search for lower electronic states and Berry phases (94 atoms): 193 s on 16 vCPUs (AMD EPYC).", "r²SCAN+rVV10 single points in our DFT code, with a search for lower electronic states, 2 runs (94 atoms): 77 to 128 s each on 16 vCPUs (AMD EPYC)."]}